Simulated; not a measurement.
{"formula": "Nb0.233Ni0.767B", "space_group": "Cmcm", "property": "random alloy", "of": {"alloy": "Nb1-xNixB", "x": 0.767}, "method": {"name": "r²SCAN on a special quasirandom cell of 60 atoms, at 0 K and without the entropy of mixing", "program": "The DFT code, and icet 4.0 for the arrangement", "known_error": "We have no test on such alloys, and in our tests on eight alloys of two metals, the mixing energy missed the measured or fitted one by 17 meV per atom on average, and by 48 in Cu–Au."}, "notes": ["Neither end member was found to have moments, and the cell was calculated without spin.", "The distances are means over each shared site's 7 nearest atoms in the structure that is given, and leave out any bond that the cell has formed since."], "caution": "Some of these results are doubtful; see the notes after them.", "structure": {"cell": {"a": 3.063, "b": 7.729, "c": 3.015}, "sites": [[{"Nb": 0.233, "Ni": 0.767}, "4c", 0, 0.1446, 0.25], ["B", "4c", 0, 0.4419, 0.25]], "relaxed_in": "r²SCAN", "starting_structure": "one between the relaxed NbB and NiB, both begun in the structure of NbB, which is a measured one from the Crystallography Open Database"}, "values": {"mixing_energy_meV_per_atom": 111.2, "interaction_parameter_eV_per_shared_site": 1.243, "formation_energy_eV_per_atom": -0.275, "density_g_per_cm3": 7.22, "volume_Å3_per_atom": 8.91, "volume_above_vegards_law_percent": 3.1, "mean_lengths_of_the_given_structures_bonds_Å": {"Nb–B": 2.34, "Ni–B": 2.23}}, "ground_state": {"method": "r²SCAN", "program": "dft", "energy_above_hull_meV_per_atom": 185}, "notes_on_the_results": {"notes": ["The cell didn't keep the structure that is given, since its atoms moved up to 1.1 Å from their sites, so its values are those of a distorted form.", "Among measured and predicted phases the hull is of Ni4B3 (Pnma), NbNiB2 (Pnma) and Nb5B12 (R-3m), and lies 74 meV per atom below the end members in this structure, from which the mixing energy is taken.", "The mixing energy takes the end members on the cell's own k-points, and would be 111.1 meV per atom with them on their usual meshes. In our tests on small cells of metals, the k-points left errors of up to 4 meV per atom in the mixing energy.", "The structure is the supercell's average, in NbB's symmetry, and the atoms lie up to 1.10 Å from its sites. A learned potential took the relaxation's first steps, and DFT finished it.", "The formation energy is relative to ferromagnetic fcc Ni, bcc Nb and α-rhombohedral B."]}, "run_times": {"this_property": ["r²SCAN single point, 4 runs (4 atoms): from 4 s (672 k-points, light settings) to 7 s (672 k-points, spin-polarised, light settings) on 4 vCPUs (AMD EPYC), summing to 22 s.", "r²SCAN relaxation (4 atoms, 864 k-points, 6 steps): 9 s on 4 vCPUs (AMD EPYC).", "r²SCAN relaxation (4 atoms, 4,400 k-points, 6 steps): 10 s on 16 vCPUs (AMD EPYC).", "r²SCAN single point with band energies (4 atoms, 972 k-points, bands at 704 k-points): 10 s on 4 vCPUs (AMD EPYC).", "The learned potential PET-OMat, first guess at the structure, which DFT may not use (4 atoms): 5 s on 4 vCPUs (AMD EPYC).", "r²SCAN single point, 6 runs (4 atoms): from 4 s (960 k-points, light settings) to 31 s (2,700 k-points) on 4 vCPUs (Intel Xeon), summing to 58 s.", "r²SCAN single point, 2 runs: 19 s (4 atoms, 2,700 k-points) and 3.1 min (60 atoms, 180 k-points) on 16 vCPUs (Intel Xeon).", "r²SCAN relaxation, 3 runs (4 atoms): from 7 s (576 k-points, 7 steps) to 9 s (1,200 k-points, 7 steps) on 4 vCPUs (Intel Xeon), summing to 24 s.", "r²SCAN relaxation, 2 runs: 13 s (4 atoms, 6,600 k-points, 9 steps) and 2.2 min (60 atoms, 80 k-points, 6 steps) on 16 vCPUs (Intel Xeon).", "r²SCAN single point with band energies (4 atoms, 1,440 k-points, bands at 1,002 k-points): 15 s on 4 vCPUs (Intel Xeon).", "The learned potential PET-MAD, relaxations of the shaken end members, with the choice of their supercell (60 atoms): 18 s on 4 vCPUs (AMD EPYC).", "icet and the learned potential PET-MAD, search for a special quasirandom structure, and its relaxation to start DFT from (60 atoms): 34 s on 4 vCPUs (AMD EPYC).", "Together these used 1.8 vCPU-hours.", "Its runs, timed or not, include those on its pure end members."]}}